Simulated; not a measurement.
{"formula": "YCu3Ni4O12", "space_group": "Im-3", "property": "magnetic ground state among collinear orders", "method": {"name": "r²SCAN+U (U = 2.4 eV on Ni)", "program": "dft", "known_error": "On oxides and halides with a U in our tests, it told rightly whether a magnet has a net moment or is an antiferromagnet in 158 of 184, missed measured ordered moments by 0.3 μB on average, and gave an order to 10 of 11 that really have none. Its competing phases and elements may have used any of our builds. Put on one zero, their energies agreed within 0.13 meV per atom in nine of ten, but about one magnetic run in fifty ended in another state."}, "notes": ["The moments are spins alone, and a site's is that within a sphere whose radius is about 0.4 of its atom's shortest bond.", "The polarisation is averaged over about 0.1 eV.", "r²SCAN binds monovalent Cu in oxides too weakly against divalent Cu and the metal, by about 0.1 eV for each Cu atom in our test against measurement. So it makes Cu₂O unstable against CuO and Cu, though the real one is stable."], "caution": "Some of these results are doubtful; see the notes after them.", "structure": {"cell": {"a": 7.185}, "sites": [["Y", "2a", 0, 0, 0], ["Cu", "6b", 0, 0.5, 0.5], ["Ni", "8c", 0.25, 0.25, 0.25], ["O", "24g", 0, 0.1702, 0.3071]], "relaxed_in": "r²SCAN+U (U = 2.4 eV on Ni)", "starting_structure": "a calculated one from the Materials Project"}, "values": {"magnetic_order": "ferromagnetic", "kind_of_order_is_decided_in_this_method": true, "net_moment_μB_per_formula_unit": 4.0, "magnetisation_T": 0.25, "site_moments_μB": {"Cu": 0.04, "Ni": 1.14, "O": -0.07}, "spin_polarisation_at_fermi_level_percent": 100, "whole_band_gap_of_the_insulating_spin_eV": 1.37, "list_of_orders": [{"order": "parallel spins", "energy_meV_per_magnetic_atom": 0}, {"order": "spins opposed in 1/6 of the Ni–Ni pairs at 3.59 Å and 1/3 at 5.08 Å", "energy_meV_per_magnetic_atom": 37}, {"order": "spins opposed in 1/3 of the Ni–Ni pairs at 3.59 Å and half at 5.08 Å", "energy_meV_per_magnetic_atom": 72}, {"order": "spins opposed in 1/3 of the Ni–Ni pairs at 3.59 Å and 2/3 at 5.08 Å", "energy_meV_per_magnetic_atom": 101}, {"order": "spins opposed in all of the Ni–Ni pairs at 3.59 Å and none at 5.08 Å", "energy_meV_per_magnetic_atom": 332}]}, "ground_state": {"method": "r²SCAN+U", "program": "dft", "energy_above_hull_meV_per_atom": 12}, "notes_on_the_results": {"notes": ["By their coarse meshes of k-points, the list's energies can be several meV off.", "This is the lowest state found from 12 collinear starts. The list's distances and energies, per Ni, are from rougher runs with fewer k-points, on the structure relaxed from parallel spins. With the two compared states relaxed and with the full k-points, the best other state of short period (spins opposed in 1/3 of the pairs at 3.59 Å and 2/3 at 5.08 Å) lies 99 meV per Ni higher. An order that turns over less often, as with two layers up and two down, or unevenly, as with one spin in four, lies closer to parallel spins, at +36 meV per Ni with the full k-points, but isn't counted as the best other state. At least one more order whose period is longer than the shortest in its direction lies closer too, and isn't counted either. The list leaves out further states, from +171 up.", "The Ni ions lie on a symmetry axis and, by a rough count from the net moment, may have their d level partly filled, and no run started from a Jahn–Teller distortion that alternates from ion to ion. So r²SCAN+U could have missed a gap that needs such a distortion, or an order of the orbitals or charges.", "The electrons with a U may settle in several states, and this is the lowest that a search found in this cell.", "It is a half-metal, with its gap in the minority spin.", "The crystal comes out as a metal with its U, which suits insulators: a U favours moments, and an order of charges or orbitals that would open a gap can be missed."]}}